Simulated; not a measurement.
{"formula": "K5O2Br", "space_group": "Cmcm", "property": "Bader charges", "method": {"name": "r²SCAN+rVV10, with Bader's analysis of the density", "program": "our DFT code", "known_error": "In our tests on over 100 crystals, our DFT code's and VASP's mean charges of an element differed by 0.01 e in the median, and by about 0.3 e at most, in perchlorates, where our DFT code's match a calculation with all the electrons."}, "notes": ["A Bader charge is not an oxidation state: in a salt it's usually smaller, and in an alloy it also counts how the atoms share the space.", "Our own script averages the atoms' charges, and gives any maximum of the density on a bond between two like atoms of a non-metal or metalloid to those atoms.", "The remaining notes are on the crystal's structure and ground state.", "The gap in r²SCAN+rVV10 is typically 20 to 30% too narrow, by our tests."], "values": {"mean_charges_e": {"K": 0.78, "O": -1.51, "Br": -0.86}, "mean_basin_volumes_Å3": {"K": 23.3, "O": 24.6, "Br": 50.0}}, "structure": {"cell": {"a": 5.228, "b": 13.413, "c": 13.177}, "sites": [["K", "4c", 0, 0.1845, 0.25], ["K", "8f", 0, 0.0414, 0.6096], ["K", "8f", 0, 0.3239, 0.5184], ["O", "8f", 0, 0.1413, 0.0564], ["Br", "4c", 0, 0.4288, 0.25]], "relaxed_in": "r²SCAN+rVV10", "starting_structure": "a calculated one from the Alexandria database"}, "ground_state": {"method": "r²SCAN+rVV10", "program": "our DFT code", "energy_above_hull_meV_per_atom": 69, "magnetic_order": "none"}, "notes_on_the_results": {"notes": ["The basins leave out 7% of the cell, where the density is under 0.001 electrons per bohr³."]}, "run_times": {"this_property": ["Our DFT code, r²SCAN+rVV10 single point with Bader charges (16 atoms, 80 k-points): 70 s on 4 vCPUs (Intel Xeon)."]}}